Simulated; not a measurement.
{"formula": "MgAgGa2", "space_group": "I4/mmm", "property": "Bader charges", "method": {"name": "r²SCAN, with Bader's analysis of the density", "program": "our DFT code", "known_error": "In our tests on over 100 crystals, our DFT code's and VASP's mean charges of an element differed by 0.01 e in the median, and by about 0.3 e at most, in perchlorates, where our DFT code's match a calculation with all the electrons."}, "notes": ["A Bader charge is not an oxidation state: in a salt it's usually smaller, and in an alloy it also counts how the atoms share the space.", "Our own script averages the atoms' charges, and gives any maximum of the density on a bond between two like atoms of a non-metal or metalloid to those atoms.", "Electrons between the atoms, as in an electride, count as an atom's unless the density has a maximum there."], "structure": {"cell": {"a": 4.118, "c": 16.629}, "sites": [["Mg", "4e", 0, 0, 0.1259], ["Ag", "4d", 0, 0.5, 0.25], ["Ga", "4c", 0, 0.5, 0], ["Ga", "4e", 0, 0, 0.368]], "relaxed_in": "r²SCAN", "starting_structure": "a calculated one from the Alexandria database"}, "values": {"mean_charges_e": {"Mg": 1.58, "Ag": -0.62, "Ga": -0.48}, "mean_basin_volumes_Å3": {"Mg": 6.2, "Ag": 21.4, "Ga": 21.5}}, "ground_state": {"method": "r²SCAN", "program": "our DFT code", "energy_above_hull_meV_per_atom": 58, "magnetic_order": "none"}, "notes_on_the_results": {"notes": ["The remaining notes are on the crystal's structure and ground state.", "The crystal's relaxation began in space group Fmmm with 8 atoms in the primitive cell, and ended within 0.03 Å of the higher symmetry of space group I4/mmm."]}, "run_times": {"this_property": ["Our DFT code, r²SCAN single point with Bader charges (8 atoms, 576 k-points): 12 s on 4 vCPUs (AMD EPYC)."]}}